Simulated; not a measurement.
{"formula": "CsSm2Ag3Te5", "space_group": "Cmcm", "property": "lattice thermal conductivity", "of": {"temperature_K": 600}, "method": {"name": "the phonons' Boltzmann equation with three-phonon, four-phonon and isotope scattering, and wave-like tunnelling between branches, on forces from r²SCAN+rVV10", "program": "Our DFT code, phono3py 4.13 and FourPhonon 1.3, with our own scripts for the force constants", "known_error": "In our tests near 300 K, some in PBEsol, crystals that were too anharmonic for this method or had imaginary modes came out at 0.3 to 4 times the measured value."}, "notes": ["An element's sites are numbered in the order in which the structure lists them.", "Wavevectors q are in the reciprocal axes of the conventional cell.", "Our tests of these vibrations against measurement had no crystal with a partly filled 4f shell in the core.", "The values leave out spin–orbit coupling.", "The remaining notes are on the crystal's structure and ground state.", "Sm is calculated as trivalent, with its 4f electrons held in the core, so their moment and levels are left out. Its PAW file is pslibrary's, regenerated with an added f projector that was set by agreement with VASP.", "Sm's empty 4f level may really lie below the conduction band, and narrow the gap.", "r²SCAN+rVV10 puts Cu's and Ag's filled d levels too high, so such a compound's gap is typically 0.6 to 1.1 eV too narrow, and can close.", "With spin–orbit coupling a gap in r²SCAN+rVV10 is usually too narrow, so it needn't be nearer the real one than the gap without.", "The ground state's values with spin–orbit coupling are our DFT code's without it, plus the changes that VASP finds in r²SCAN, since our DFT code can't add it with our PAW files that hold 4f electrons in the core."], "caution": "Some of these results are doubtful; see the notes after them.", "structure": {"cell": {"a": 4.576, "b": 16.157, "c": 18.693}, "sites": [["Cs", "4c", 0, 0.058, 0.25], ["Ag", "4c", 0, 0.3405, 0.25], ["Ag", "8f", 0, 0.4153, 0.5295], ["Sm", "8f", 0, 0.1912, 0.5937], ["Te", "4c", 0, 0.7442, 0.25], ["Te", "8f", 0, 0.1736, 0.0727], ["Te", "8f", 0, 0.4395, 0.1204]], "relaxed_in": "r²SCAN+rVV10", "starting_structure": "a measured one from the Crystallography Open Database"}, "values": {"conductivity_W_per_m_K": null}, "ground_state": {"method": "r²SCAN+rVV10", "program": "our DFT code", "energy_above_hull_meV_per_atom": 0, "magnetic_order_without_4f_moments": "none"}, "notes_on_the_results": {"notes": ["The conductivity isn't settled, since in displacements as large as thermal motion's at 600 K the cubic forces are 34.3% of the harmonic ones, and we trust force constants of the lattice at rest only up to 30%. The fitted force constants give no imaginary phonon.", "Its phonons' widths are on average 12.6% of their frequencies, where we trust this perturbation theory only up to 8%. The solution itself came to 0.45 W/(m K), as a mean over directions. That and the figures below may be far off, and count as no values. In our tests, crystals that were too anharmonic mostly came out at 0.4 to 0.9 times their measured conductivities, but CuI at 4 times. The force constants were fitted to the forces in 64 randomly displaced supercells, with Born charges found by perturbation theory in our DFT code with r²SCAN.", "By direction, the solution came to 0.55 W/(m K) along a, 0.35 along b and 0.45 along c.", "The heat capacity is 1.31 MJ/(m³ K). In displacements as large as classical thermal motion's, the cubic forces are 34% of the harmonic ones. The strongest bonds set that figure, which says little of a loosely held atom. Over all the modes, most of which carry little heat, the phonons' widths are on average 12.6% of their frequencies. Four-phonon collisions make 21% of the scattering of those that carry the heat.", "Half of the heat is carried by phonons below 21 cm⁻¹, and nine tenths below 55, in a spectrum that reaches 157. Half is carried by free paths of over 14 nm, in modes that hold 0.43% of the heat capacity. Half is carried by phonons that are faster than 1.4 km/s, and half by those that live longer than 7.6 ps. These medians follow whichever modes still carry the heat, so more scattering can raise them.", "By frequency, in steps of 10 cm⁻¹ from zero, the shares of the heat are 9, 38, 29, 8, 4, 4 and 3%, with 5% above 70. By branch, counted from the lowest at each wavevector, the first 6 carry 27, 20, 18, 6, 10 and 1%, and the other 60 together 18%.", "These are the 8 modes with the largest shares of the heat on this mesh of 234 wavevectors, each with its number of equivalent wavevectors, its frequency, speed and lifetime, and their joint share: branch 3 at q = (1/13, 0, 0), ×2, 18 cm⁻¹, 3.1 km/s, 18 ps, 5.7%; branch 1 at q = (1/13, 1/3, 0), ×4, 12 cm⁻¹, 1.4 km/s, 39 ps, 4.6%; branch 3 at q = (0, 1/3, 0), ×2, 19 cm⁻¹, 2.6 km/s, 13 ps, 3.9%; branch 2 at q = (1/13, 0, 0), ×2, 9 cm⁻¹, 1.6 km/s, 43 ps, 3.6%; branch 5 at q = (1/13, 0, 1/3), ×4, 24 cm⁻¹, 2.7 km/s, 7.9 ps, 3.5%; branch 1 at q = (0, 0, 1/3), ×2, 9 cm⁻¹, 1.6 km/s, 35 ps, 3.2%; branch 1 at q = (1/13, 1/3, 1/3), ×8, 15 cm⁻¹, 1.3 km/s, 16 ps, 3.2%; branch 5 at q = (1/13, 1/3, 1/3), ×8, 30 cm⁻¹, 2.1 km/s, 4.9 ps, 2.5%. The modes nearest Γ also stand for the longer waves that the mesh misses, so their shares, and those of the lowest frequencies, depend on the mesh. The four-phonon rates are sampled at random, so the lifetime and share of a mode that is scattered mostly that way can be far off.", "It would be 16% higher without four-phonon scattering, the same with one isotope of each element, and the same by relaxation times, which treat every collision as resisting the flow. Tunnelling between modes gives 42% of it, or 0.19 W/(m K), which is left out of the shares of the heat above. Our own correction for the longest sound waves, which phono3py's mesh samples poorly, gives 11% of the conductivity. In grains of 100 nm, whose walls scatter every phonon, it is 0.40 W/(m K), or 89% as much. That includes 0.19 W/(m K) of tunnelling, which was calculated again with the walls' scattering added to the modes' widths. Of the heat in those grains, tunnelling aside, half is carried below 24 cm⁻¹ and nine tenths below 59, and the lowest three branches carry 59%. With tunnelling, the conductivity within such a grain is 0.49 W/(m K) along a, 0.31 along b and 0.41 along c. Tunnelling isn't calculated again for the mean values without four-phonon scattering and with one isotope of each element, but is held at 0.19 W/(m K).", "By the fitted force constants, the lowest optical mode at Γ is 24 cm⁻¹, moving the atoms mostly along a, with 46% of its kinetic energy on Te (25% on Te2 and 21% on Te3), 30% on Sm and 25% on Ag (25% on Ag2); and the lowest mode of the waves that double the cell, at q = (0, 0, 1/2), is 14 cm⁻¹, moving the atoms mostly along a, with 45% of its kinetic energy on Te (19% on Te2 and 19% on Te3), 24% on Ag (17% on Ag2) and 23% on Sm. Under 40 cm⁻¹ the fit can be off by tens of cm⁻¹, and can hide a weak instability. A mode can be low because its atoms are heavy, so these shares needn't show which atom is held most loosely.", "At 600 K its phonons are strongly damped. Heat then also shifts their frequencies, which is left out, and can change the value by a third or more. The 4f levels of Sm, which scatter phonons and hold heat in a real crystal, are left out.", "A separate calculation of its harmonic spectrum, by frozen waves, found no imaginary mode at its own wavevectors.", "The remaining notes are on the crystal's structure and ground state.", "The ground state's band edges weren't searched for again with spin–orbit coupling, so its gap with that may be too wide."]}, "run_times": {"this_property": ["Drawing of randomly displaced supercells: 2 s on 4 vCPUs (AMD EPYC).", "Our DFT code, r²SCAN+rVV10 single point, 68 runs: from 14 s (88 atoms, 2 k-points) to 3.5 min (110 atoms, 12 k-points) on 16 vCPUs, summing to 54 min.", "Our DFT code, r²SCAN DFPT permittivity and Born charges with their ground state (22 atoms, 40 k-points, 144-point k-mesh for the field's response in a reduced basis): 25 min on 16 vCPUs (Intel Xeon).", "phono3py and FourPhonon, phonon Boltzmann transport with three-phonon scattering and randomly sampled four-phonon processes, after a fit of force constants to given forces (22 atoms, 234 three-phonon q-points): 3.5 min on 16 vCPUs (Intel Xeon).", "Together these used 22 vCPU-hours."]}}